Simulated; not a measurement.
{"formula": "CaMg3In2", "space_group": "C2/m", "property": "relaxed structure and formation energy", "method": {"name": "r²SCAN", "program": "dft", "known_error": "On alloys and other crystals with few anions or none in our tests, it missed measured formation enthalpies by 0.05 eV per atom and volumes by 1.5% on average. Its competing phases and elements may have used any of our builds. Put on one zero, their energies agreed within 0.13 meV per atom in nine of ten, but about one magnetic run in fifty ended in another state."}, "notes": ["A learned potential took the relaxation's first steps, and DFT finished it. No distortion of lower symmetry was looked for, except any that an order of spins or orbitals brings, so the crystal may be unstable against one.", "The hull is built from a list of measured and predicted phases of these elements, in the same method. Most of those were relaxed by a learned potential and then loosely by DFT, which in a few left the potential's cell as it was.", "The states at the Fermi level are averaged over about 0.1 eV.", "A label such as Mg1 counts that element's sites, in the structure's order.", "The formation energy is relative to fcc Ca, hcp Mg and tetragonal In.", "Our list of phases has no other structure of this formula, so none was compared."], "values": {"formation_energy_eV_per_atom": -0.266, "energy_above_hull_meV_per_atom": 31, "cohesive_energy_eV_per_atom": 2.27, "band_gap_eV": 0.0, "states_at_fermi_level_per_eV_per_atom": 0.36, "unenhanced_sommerfeld_coefficient_mJ_per_K2_per_mol_of_atoms": 0.86, "density_g_per_cm3": 3.77, "volume_Å3_per_atom": 25.15, "magnetic_order": "none", "dimensions_of_bonding": 3, "is_polar": false, "nearest_neighbours_Å": {"Mg–In": 2.88, "Ca–In": 3.33}, "neighbours": {"Ca": "7 In at 3.33 to 3.68 Å, 7 Mg at 3.39 to 3.74 Å and 1 Ca at 4.05 Å", "Mg1": "3 In (2 at 2.88 and 1 at 2.95 Å), 5 Mg (2 at 3.17, 1 at 3.22 and 2 at 3.25 Å) and 2 Ca at 3.53 and 3.74 Å", "Mg2": "4 In (1 at 2.93, 1 at 3.02 and 2 at 3.26 Å), 5 Mg (1 at 3.02, 2 at 3.06 and 2 at 3.25 Å) and 3 Ca (1 at 3.58 and 2 at 3.70 Å)", "Mg3": "4 In (1 at 2.92, 2 at 3.05 and 1 at 3.07 Å), 3 Mg (1 at 3.02 and 2 at 3.17 Å) and 2 Ca at 3.39 Å", "In1": "7 Mg at 2.95 to 3.26 Å, 3 Ca (2 at 3.39 and 1 at 3.68 Å) and 2 In at 3.71 Å [distorted cuboctahedron]", "In2": "4 Mg (2 at 2.88, 1 at 2.92 and 1 at 2.93 Å), 1 In at 2.91 Å and 4 Ca (2 at 3.33 and 2 at 3.55 Å)"}, "lowest_mixture_of_other_formulas": [{"formula": "CaIn2", "space_group": "P6_3/mmc", "share_of_atoms": 0.5, "formation_energy_eV_per_atom": -0.594, "structure_is_from": "the Materials Project"}, {"formula": "Mg", "share_of_atoms": 0.5}], "energy_above_that_mixture_meV_per_atom": 31}, "structure": {"cell": {"a": 17.447, "b": 4.753, "c": 7.754, "beta": 110.15}, "sites": [["Ca", "4i", 0.1166, 0, 0.1772], ["Mg", "4i", 0.072, 0, 0.697], ["Mg", "4i", 0.3048, 0, 0.0871], ["Mg", "4i", 0.372, 0, 0.5024], ["In", "4i", 0.2371, 0, 0.672], ["In", "4i", 0.4815, 0, 0.169]], "relaxed_in": "r²SCAN", "before_relaxation": {"source": "a calculated one from the Alexandria database", "space_group": "C2/m", "cell": {"a": 17.423, "b": 4.819, "c": 7.753, "beta": 109.76}, "sites": [["Ca", "4i", 0.1153, 0, 0.1787], ["Mg", "4i", 0.0717, 0, 0.6952], ["Mg", "4i", 0.3023, 0, 0.0838], ["Mg", "4i", 0.3754, 0, 0.4997], ["In", "4i", 0.238, 0, 0.6649], ["In", "4i", 0.4801, 0, 0.1692]]}}, "notes_on_the_results": {"notes": ["The relaxed crystal is itself among the listed phases, one from Alexandria.", "No moments survive from a start with parallel spins."]}, "run_times": {"relaxation_and_ground_state": ["The learned potential PET-MAD, first guess at the structure, which DFT may not use (12 atoms): 12 s on 4 vCPUs (AMD EPYC).", "r²SCAN single point, 2 runs (12 atoms): 13 s (135 k-points, light settings) and 21 s (36 k-points, spin-polarised) on 4 vCPUs (AMD EPYC).", "r²SCAN single point, 2 runs (12 atoms): 11 s (135 k-points, spin-polarised, light settings) and 13 s (360 k-points) on 16 vCPUs (AMD EPYC).", "r²SCAN relaxation (12 atoms, 135 k-points, 5 steps): 10 s on 16 vCPUs (AMD EPYC).", "r²SCAN single point with band energies (12 atoms, 160 k-points, bands at 214 k-points): 15 s on 16 vCPUs (AMD EPYC).", "Together these used 16 vCPU-minutes."]}}